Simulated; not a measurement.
{"formula": "Sr4Bi6O19", "space_group": "I23", "property": "Bader charges", "method": {"name": "r²SCAN, with Bader's analysis of the density", "program": "our DFT code", "known_error": "In our tests on over 100 crystals, our DFT code's and VASP's mean charges of an element differed by 0.01 e in the median, and by about 0.3 e at most, in perchlorates, where our DFT code's match a calculation with all the electrons."}, "notes": ["Sites are numbered by element in the order of the structure's list, and are given only where an element's atoms differ by 0.05 e or more.", "A Bader charge is not an oxidation state: in a salt it's usually smaller, and in an alloy it also counts how the atoms share the space.", "Our own script averages the atoms' charges, and gives any maximum of the density on a bond between two like atoms of a non-metal or metalloid to those atoms.", "The values leave out spin–orbit coupling."], "structure": {"cell": {"a": 9.717}, "sites": [["Sr", "8c", 0.1433, 0.1433, 0.1433], ["Bi", "12e", 0.1665, 0.5, 0], ["O", "2a", 0, 0, 0], ["O", "12d", 0.3574, 0, 0], ["O", "24f", 0.0087, 0.2845, 0.6783]], "relaxed_in": "r²SCAN", "starting_structure": "a calculated one from the Alexandria database"}, "values": {"mean_charges_e": {"Sr": 1.68, "Bi": 2.6, "O": -1.17}, "charges_of_unlike_sites_e": {"O1": -1.5, "O2": -1.18, "O3": -1.14}, "mean_basin_volumes_Å3": {"Sr": 19.0, "Bi": 12.4, "O": 16.0}}, "ground_state": {"method": "r²SCAN", "program": "our DFT code", "energy_above_hull_meV_per_atom": 66, "magnetic_order": "none"}, "notes_on_the_results": {"notes": ["The remaining notes are on the crystal's structure and ground state.", "At its size, the gap in r²SCAN is typically 20 to 40% too narrow, by our tests, and can be under half the real one."]}, "run_times": {"this_property": ["Our DFT code, r²SCAN single point with Bader charges (29 atoms, 5×5×5 k-mesh): 46 s on 4 vCPUs (AMD EPYC)."]}}